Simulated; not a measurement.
{"formula": "TaCoIr2", "space_group": "P4/mmm", "property": "relaxed structure and formation energy", "method": {"name": "r²SCAN", "program": "dft", "known_error": "On magnetic metals in our tests, it missed measured formation enthalpies by 0.08 eV per atom and volumes by 2% on average. Its competing phases and elements may have used any of our builds. Put on one zero, their energies agreed within 0.13 meV per atom in nine of ten, but about one magnetic run in fifty ended in another state."}, "notes": ["A learned potential took the relaxation's first steps, and DFT finished it. No distortion of lower symmetry was looked for, except any that an order of spins or orbitals brings, so the crystal may be unstable against one.", "The values with spin–orbit coupling rest on a further run, with no atom moved and the spins started along c. All the others leave it out.", "The hull is built from a list of measured and predicted phases of these elements, in the same method. Most of those were relaxed by a learned potential and then loosely by DFT, which in a few left the potential's cell as it was.", "In our tests the cohesive energies of 22 transition metals missed by 0.4 eV per atom on average, and a compound carries its elements' errors in proportion.", "The states at the Fermi level are averaged over about 0.1 eV.", "The formation energy is relative to bcc Ta, ferromagnetic fcc Co (lower in r²SCAN than its usual form) and fcc Ir.", "Our list of phases has no other structure of this formula, so none was compared.", "r²SCAN puts the magnetic metals Cr, Fe and Co too low in energy beside many of their compounds, so one that has been made can seem unstable, most of all where that element is among its competing phases. In our tests, the formation energies of CoSb, Co₂P, Zr₂Co, HfCo₂, FeGe, FeSi and Cr₃Si lay about 0.1 to 0.2 eV per atom above measured ones, but those of Pt's alloys with Cr or Fe (CrPt₃, FePt, FePt₃ and Fe₃Pt) lay about as far below."], "caution": "Some of these results are doubtful; see the notes after them.", "values": {"formation_energy_eV_per_atom": -0.537, "energy_above_hull_meV_per_atom": 5, "cohesive_energy_eV_per_atom": 7.27, "band_gap_eV": 0.0, "states_at_fermi_level_per_eV_per_atom": 0.47, "unenhanced_sommerfeld_coefficient_mJ_per_K2_per_mol_of_atoms": 1.1, "density_g_per_cm3": 18.4, "volume_Å3_per_atom": 14.09, "magnetic_order": "antiferromagnetic", "kind_of_order_is_decided_in_this_method": true, "net_moment_μB_per_formula_unit": 0.0, "formation_energy_with_spin_orbit_eV_per_atom": -0.542, "band_gap_with_spin_orbit_eV": 0.0, "states_at_fermi_level_with_spin_orbit_per_eV_per_atom": 0.49, "dimensions_of_bonding": 3, "is_polar": false, "nearest_neighbours_Å": {"Co–Ir": 2.69, "Ta–Ir": 2.69}, "neighbours": {"Ta": "8 Ir at 2.69 Å and 4 Co at 2.74 Å [cuboctahedron]", "Co": "8 Ir at 2.69 Å and 4 Ta at 2.74 Å [cuboctahedron]", "Ir": "4 Ta at 2.69 Å, 4 Co at 2.69 Å and 4 Ir at 2.74 Å [cuboctahedron]"}, "shortest_distances_of_other_pairs_Å": {"Ta–Ta": 3.74, "Co–Co": 3.74}, "lowest_mixture_of_other_formulas": [{"formula": "TaIr2", "space_group": "I4_1/amd", "share_of_atoms": 0.75, "formation_energy_eV_per_atom": -0.723, "structure_is_from": "our own calculations"}, {"formula": "Co", "share_of_atoms": 0.25}], "energy_above_that_mixture_meV_per_atom": 5}, "structure": {"cell": {"a": 3.882, "c": 3.739}, "sites": [["Ta", "1a", 0, 0, 0], ["Co", "1c", 0.5, 0.5, 0], ["Ir", "2e", 0, 0.5, 0.5]], "relaxed_in": "r²SCAN", "before_relaxation": {"source": "a calculated one from the Alexandria database", "space_group": "P4/mmm", "cell": {"a": 3.865, "c": 3.808}, "sites": [["Ta", "1a", 0, 0, 0], ["Co", "1c", 0.5, 0.5, 0], ["Ir", "2e", 0, 0.5, 0.5]]}}, "notes_on_the_results": {"notes": ["Only some starts reach its moments, and DFT often gives such a metal moments that the real one lacks, so this one's may not be real."]}, "run_times": {"relaxation_and_ground_state": ["The learned potential PET-OMat, first guess at the structure, which DFT may not use (4 atoms): 8 s on 4 vCPUs (AMD EPYC).", "r²SCAN single point, 16 runs: from 5 s (4 atoms, 588 k-points, light settings) to 29 s (8 atoms, 784 k-points, spin-polarised) on 4 vCPUs (AMD EPYC), summing to 3.0 min.", "r²SCAN single point (16 atoms, 180 k-points, spin-polarised, light settings): 16 s on 16 vCPUs (AMD EPYC).", "r²SCAN relaxation, 2 runs (4 atoms, 640 k-points): 10 s (4 steps) and 10 s (6 steps) on 4 vCPUs (AMD EPYC).", "r²SCAN relaxation, 4 runs: from 11 s (4 atoms, 3,718 k-points, 4 steps) to 19 s (4 atoms, 3,718 k-points, spin-polarised, 4 steps) on 16 vCPUs (AMD EPYC), summing to 59 s.", "r²SCAN single point with band energies (8 atoms, 784 k-points, bands at 198 k-points, spin-polarised): 16 s on 16 vCPUs (AMD EPYC).", "r²SCAN single point with density of states (8 atoms, 250 k-points, 2,000-point k-mesh for the density of states, spin-polarised): 16 s on 16 vCPUs (AMD EPYC).", "r²SCAN+SOC single point with density of states (8 atoms, 250 k-points, 2,000-point k-mesh for the density of states): 31 s on 16 vCPUs (AMD EPYC).", "Together these used 51 vCPU-minutes."]}}